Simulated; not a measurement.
{"formula": "C8H18Cl4Si2", "space_group": "P-1", "property": "relaxed structure and formation energy", "method": {"name": "r²SCAN+rVV10", "program": "dft", "known_error": "On molecular and organic crystals with hydrogen in our tests, none with a Hubbard U, it put 14 formation energies 0.1 eV per atom below their measured enthalpies, and made volumes 5% too small, on average. Its competing phases and elements may have used any of our builds. Put on one zero, their energies agreed within 0.13 meV per atom in nine of ten, but about one magnetic run in fifty ended in another state."}, "notes": ["The hull is built from a list of measured and predicted phases of these elements, in the same method. Most of those were relaxed by a learned potential and then loosely by DFT, which in a few left the potential's cell as it was.", "The formation energy leaves out zero-point energy, which matters with so much hydrogen.", "The cohesive energy is relative to free atoms, and not to free molecules.", "An organic compound can lie far above the hull and still keep, since its bonds change only over high barriers.", "The groups are judged by their atoms' distances, and leave out bonds to metals.", "A label such as C1 counts that element's sites, in the structure's order.", "Our list of phases has no other structure of this formula, so none was compared.", "In a crystal of molecules, the gap in r²SCAN+rVV10 was typically 35 to 45% narrower than by G₀W₀ in our tests."], "structure": {"cell": {"a": 6.581, "b": 7.354, "c": 8.675, "alpha": 94.83, "beta": 108.12, "gamma": 112.17}, "sites": [["Si", "2i", 0.017, 0.0192, 0.1405], ["C", "2i", 0.0645, 0.27, 0.255], ["C", "2i", 0.0688, 0.2548, 0.431], ["C", "2i", 0.1366, 0.6755, 0.8376], ["C", "2i", 0.3014, 0.4318, 0.2652], ["H", "2i", 0.1007, 0.8526, 0.5704], ["H", "2i", 0.1071, 0.403, 0.5001], ["H", "2i", 0.1075, 0.5299, 0.7697], ["H", "2i", 0.1447, 0.6612, 0.9635], ["H", "2i", 0.2061, 0.2114, 0.5003], ["H", "2i", 0.3087, 0.7872, 0.847], ["H", "2i", 0.3023, 0.4513, 0.142], ["H", "2i", 0.3322, 0.5764, 0.336], ["H", "2i", 0.4496, 0.3972, 0.328], ["Cl", "2i", 0.2882, 0.2038, 0.857], ["Cl", "2i", 0.2965, 0.9561, 0.2693]], "relaxed_in": "r²SCAN+rVV10", "before_relaxation": {"source": "a measured one from the Crystallography Open Database", "space_group": "P-1", "cell": {"a": 6.718, "b": 7.529, "c": 8.789, "alpha": 94.93, "beta": 107.6, "gamma": 112.43}, "sites": [["Si", "2i", 0.0159, 0.02, 0.139], ["C", "2i", 0.06, 0.2653, 0.2491], ["C", "2i", 0.0638, 0.2538, 0.4248], ["C", "2i", 0.1408, 0.685, 0.8418], ["C", "2i", 0.2915, 0.4264, 0.2577], ["H", "2i", 0.0857, 0.8453, 0.5808], ["H", "2i", 0.093, 0.3828, 0.4843], ["H", "2i", 0.1208, 0.5603, 0.7809], ["H", "2i", 0.1412, 0.6723, 0.952], ["H", "2i", 0.1865, 0.2167, 0.4821], ["H", "2i", 0.2878, 0.7907, 0.8504], ["H", "2i", 0.2891, 0.4333, 0.1464], ["H", "2i", 0.3147, 0.554, 0.3156], ["H", "2i", 0.418, 0.3943, 0.3167], ["Cl", "2i", 0.2804, 0.1981, 0.8551], ["Cl", "2i", 0.2883, 0.9606, 0.2659]]}}, "values": {"formation_energy_eV_per_atom": -0.391, "energy_above_hull_meV_per_atom": 49, "cohesive_energy_eV_per_atom": 4.1, "band_gap_eV": 4.73, "gap_is_direct": false, "least_direct_gap_eV": 4.78, "density_g_per_cm3": 1.44, "volume_Å3_per_atom": 11.24, "magnetic_order": "none", "covalent_groups_of_non_metals_per_formula_unit": {"C8H18Cl4Si2": 1}, "dimensions_of_bonding": 0, "is_polar": false, "nearest_neighbours_Å": {"C–H": 1.09, "C–C": 1.53, "Si–C": 1.88, "Si–Cl": 2.07}, "neighbours": {"Si": "1 C at 1.88 Å, 2 Cl at 2.07 Å and 1 Si at 2.36 Å [SiCCl₂, with angles of 107, 108 and 109°]", "C1": "3 C at 1.53 Å and 1 Si at 1.88 Å", "C2, C3 and C4": "3 H at 1.09 to 1.10 Å and 1 C at 1.53 Å", "H1, H2, H3, H4, H5, H6, H7, H8 and H9": "1 C at 1.09 to 1.10 Å", "Cl1 and Cl2": "1 Si at 2.07 Å"}, "lowest_mixture_of_other_formulas": [{"formula": "CH4", "space_group": "I-43m", "share_of_atoms": 0.547, "formation_energy_eV_per_atom": -0.258, "structure_is_from": "the Materials Project"}, {"formula": "SiCH2Cl2", "space_group": "P-1", "share_of_atoms": 0.375, "formation_energy_eV_per_atom": -0.797}, {"formula": "C", "share_of_atoms": 0.078}], "energy_above_that_mixture_meV_per_atom": 49}, "measured": ["Measured at 150 K: a = 6.718 Å, b = 7.529 Å, c = 8.789 Å, α = 94.93°, β = 107.60° and γ = 112.43° (Hinchley et al., Journal of the Chemical Society, Dalton Transactions, 2001; COD 7010759). The relaxed volume is 5.7% smaller. In the measured cell, the relaxed fractional coordinates put every atom but H within 0.08 Å of its measured place, and every H within 0.22 Å. A measured place of H is often rough, above all where it was found with X-rays, which hardly see H and put it too near the atom that it is bonded to.", "Measured: volume 11.92 Å³/atom (150 K, diffraction)."], "notes_on_the_results": {"notes": ["DFT reaches this structure both by itself and after a learned potential has taken the relaxation's first steps. No distortion of lower symmetry was looked for, except any that an order of spins or orbitals brings, so the crystal may be unstable against one.", "Its volume ends 6% smaller than in the measured structure from which it began. The calculation leaves out thermal and zero-point expansion.", "The strongest bonds, judged by their lengths, form separate Si₂C₈H₁₈Cl₄ groups, and the shortest contact between those is H–H at 2.35 Å. Between atoms other than H it is C–Cl at 3.52 Å.", "The formation energy is relative to diamond Si, graphite, H₂ molecules and Cl₂ molecules.", "No moments survive from a start with parallel spins.", "The band gap is indirect, from the zone-boundary point k = (0.5, −0.5, 0) to the zone-boundary point k = (0, 0, 0.5). The least direct gap lies at the zone-boundary point k = (0, 0, 0.5). Here k is in the reciprocal axes of the conventional cell."]}, "run_times": {"relaxation_and_ground_state": ["The learned potential PET-MAD, first guess at the structure, which DFT may not use (32 atoms): 26 s on 4 vCPUs (AMD EPYC).", "r²SCAN+rVV10 single point, 2 runs (32 atoms, 36 k-points, spin-polarised): 9 to 11 s each on 16 vCPUs (AMD EPYC).", "r²SCAN+rVV10 relaxation, 4 runs (32 atoms): from 9 s (18 k-points, 7 steps) to 21 s (36 k-points, 12 steps) on 16 vCPUs (AMD EPYC), summing to 54 s.", "r²SCAN+rVV10 single point with band energies, 2 runs (32 atoms, 36 k-points): 8 s (bands at 131 k-points) and 12 s (bands at 68 k-points) on 16 vCPUs (AMD EPYC).", "Together these used 27 vCPU-minutes."]}}